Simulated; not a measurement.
{"formula": "Zn2AsPO7", "space_group": "Cm", "property": "Pockels effect", "method": {"name": "r²SCAN perturbation theory for χ⁽²⁾, the Raman tensors, the Born charges and the vibrations at Γ, in a clamped cell at 0 K and at low optical frequency", "program": "The DFT code, with our own scripts for combining those by Veithen, Gonze and Ghosez's formula", "known_error": "In our tests of χ⁽²⁾, from which the electrons' part follows, on 17 crystals with gaps over 1.5 eV in r²SCAN, a main entry was typically 15% from the one measured with infrared light and at worst 3 times it, in NaNO₂, and small entries were far rougher."}, "notes": ["The electrons' response keeps r²SCAN's own gap, which is about 3.4 eV on its k-mesh, though a mesh can miss the band edges. The electrons' part of r doesn't rest on the vibrations, and is given for its own best directions.", "Here x lies along a, and z is normal to a and b.", "r²SCAN can make the gap of an oxide of Zn far too narrow and the electrons' response too large, as in our tests it made ZnO's d₃₃ three times what Zu et al. (arXiv:2304.14532) measured.", "The remaining notes are on the crystal's structure and ground state.", "The gap in r²SCAN is typically 20 to 30% too narrow, by our tests."], "structure": {"cell": {"a": 6.682, "b": 8.31, "c": 4.726, "beta": 106.42}, "sites": [["Zn", "4b", 0, 0.1927, 0], ["As", "2a", 0.258, 0, 0.6182], ["P", "2a", 0.6954, 0, 0.4389], ["O", "2a", 0.0975, 0, 0.2756], ["O", "2a", 0.5096, 0, 0.5876], ["O", "2a", 0.8853, 0, 0.7164], ["O", "4b", 0.1893, 0.3481, 0.2607], ["O", "4b", 0.2527, 0.1678, 0.8145]], "relaxed_in": "r²SCAN", "starting_structure": "a calculated one from the Open Quantum Materials Database"}, "values": {"largest_r_pm_per_V": null, "largest_n3r_pm_per_V": null, "largest_n3r_over_the_permittivity_along_the_field_pm_per_V": null, "largest_electrons_part_pm_per_V": 0.53, "refractive_indices_for_light_polarised": {"at θ = 40° from z and φ = 180° from x": 1.782, "along b": 1.793, "at θ = 50° from z and φ = 0° from x": 1.816}}, "ground_state": {"method": "r²SCAN", "program": "dft", "energy_above_hull_meV_per_atom": 13, "magnetic_order": "none"}, "notes_on_the_results": {"notes": ["No r is given. A vibration at Γ is imaginary, at 35i cm⁻¹, so in r²SCAN the crystal would distort, unless zero-point motion or heat holds it. The ions' response is given only at a minimum. That vibration's kinetic energy is 66% O and 31% Zn. Moving the atoms along the vibration at 35i cm⁻¹ would lower the space group to P1."]}, "run_times": {"this_property": ["r²SCAN DFPT Raman tensors and χ⁽²⁾ with their ground state (11 atoms, 36 k-points, 5×5×5 k-mesh for the density and further k-points of its own for the field's response): 3.0 min on 16 vCPUs (Intel Xeon).", "r²SCAN DFPT Γ-point phonons, permittivity and Born charges with their ground state (11 atoms, 80 k-points, further k-points of its own for the field's response): 16 s on 16 vCPUs (AMD EPYC).", "Together these used 52 vCPU-minutes."]}}